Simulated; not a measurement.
{"material": "A free film of wurtzite (P6₃mc) GaN with (0001) faces, 3 layers of cations thick, in a 2×2 cell, at its crystal's own lattice, with 3 × (F⁻ added on the polarisation's positive face and H⁺ added on its negative one) in the cell", "series": ["A free film of a compound in the phase wurtzite (P6₃mc) with (0001) faces, 3 layers of cations thick, in a 2×2 cell, at its crystal's own lattice, with 3 × (F⁻ added on the polarisation's positive face and H⁺ added on its negative one) in the cell. What changes is the compound.", "A free film of wurtzite (P6₃mc) GaN with (0001) faces, 3 layers of cations thick, in a 2×2 cell, at its crystal's own lattice. What changes is what cancels the polarisation's bound charge.", "A free film of wurtzite (P6₃mc) GaN with (0001) faces, in a 2×2 cell, at its crystal's own lattice, with 3 × (F⁻ added on the polarisation's positive face and H⁺ added on its negative one) in the cell. What changes is the thickness."], "method": "Plane-wave PAW DFT in VASP 6.6.1, with static nuclei and a 600 eV cutoff, on a neutral periodic film of Ga12N12F3H3 with 14 Å of vacuum and a dipole correction. It was cut from the crystal's r²SCAN+rVV10 structure (indexed on a cell of 3.185, 3.185 and 5.188 Å at 90.0°, 90.0° and 120.0°), with a face of 6.369 × 6.369 Å at 60.0°. Energies are on a 3×3 k-mesh. Levels are on a 3×3 one with Γ, which can miss a band's edge, and so are HSE06's energies, as differences from r²SCAN+rVV10's. One-shot HSE06 is HSE06's energy and levels on r²SCAN+rVV10's orbitals, without self-consistency. There is no vibrational energy, substrate or electrode. The learned potential PET-MAD, with an electrostatic term of ours, relaxed 858 arrangements of a face on 1 cut of the crystal, with the inside held, and then 28 whole films. It also relaxed 4 starts made from the forms that like films take at another thickness or strain, in a smaller cell or in a like compound. With steps from PET-MAD, r²SCAN+rVV10 relaxed 3 structures, and this is the lowest that keeps the phase. The others ended +0.01 and +0.01 eV from it. No larger cell was searched, and no other phase unless this film or a like one fell into it. Its cations were cut only as they can be in the face's smallest cell. Every atom was free, with no symmetry. The other functionals' values are single points on that structure and on its crystal's. By our own marks, a film keeps its phase if at most a twentieth of its middle layers' bonds break, as few are new, and as vectors they lie within 0.28 Å of the crystal's on average. A bond that moves by over 1.2 Å counts as broken.", "known_errors": ["We have no measured energy for this sort of ending.", "The crystals' ionisation energies in HSE06, one-shot or self-consistent, against 9 from photoemission on oxides and GaN: 7% off on average (our mark is 10%), and 3 are too large in size; the changes between them are 71% off (mark 50%), and 24 of 27 go the right way. This missed our marks.", "A search with twice the effort, from another seed, found a lower form, by over 0.02 J/m², in 3 of 34 films with an ending or moved ions that keep their phase. The largest gain was 0.09 J/m², or 8% of their mean surface energy.", "The records give the forms so found, but a film with no such start may have missed as much.", "With hydrogen on the faces, the levels depend on which of several nearly tied arrangements is lowest. In 33 of our first 94 watered films with several forms, those within 0.1 eV of each other differed by over 0.5 eV in the vacuum's step, and by up to 1.9 eV, or 30% of an ionisation energy.", "In PBEsol, Quantum ESPRESSO's energies for each area differ from VASP's by 1.1% on average, in 82 of our bare films.", "On average over the 22 of our bare GaN films that had both, one-shot HSE06 differs from self-consistent HSE06 by 0.2% in the energy for each area, +0.15 eV (+2.4%) in the ionisation energy and -0.00 eV (-0.1%) in the gap."], "doubts": ["Some of these results are doubtful; see the notes after them."], "thickness_at_the_crystal's_density_nm": 0.78, "r²SCAN+rVV10_phase": "Of the 32 bonds that its middle has as cut, it has broken 0, and it has made 0 new. As vectors they lie 0.11 Å from the crystal's. The coordination there is 4.0. So it keeps its phase.", "energies": {"about": "The film's energy over that of its crystal and the gases, for the area of its two faces, so it's their mean. The cell takes up 3 HF, as free molecules at 0 K.", "surface_energy_J_per_m2": {"r²SCAN+rVV10": 0.242, "r²SCAN": 0.099, "PBEsol": 0.162, "LDA": 0.122, "one-shot HSE06": 0.164, "HSE06": 0.159, "spread_as_percent_of_the_main_value": 59}, "the_compound's_usual_phase": "wurtzite (P6₃mc)", "the_film's_energy_over_that_phase's_crystal_and_the_gases_meV_per_cation": {"r²SCAN+rVV10": 88.4, "r²SCAN": 36.4, "PBEsol": 59.1, "LDA": 44.5, "one-shot HSE06": 59.8, "HSE06": 58.0}, "energy_of_the_change_from_the_bare_film_eV": {"for": "each pair of charges", "r²SCAN+rVV10": -2.764, "r²SCAN": -2.667, "PBEsol": -2.373, "LDA": -2.558, "one-shot HSE06": -2.31, "HSE06": -2.313, "methods_agree_on_the_sign": "yes"}}, "r²SCAN+rVV10_stress": {"about": "The film's stress beyond its crystal's, as the mean of its two faces. It's positive where a face would shrink, and x is along the cell's first axis.", "surface_stress_N_per_m": {"xx": 1.14, "yy": 1.16, "xy": 0.01}}, "r²SCAN+rVV10_polarisation": {"the_crystal's_bound_charge_by_formal_charges": "2.96 e on each face of the cell (135 μC/cm²), positive on the top", "opposite_charge_of_the_moved_ions_e": 3, "cations'_mean_shift_against_the_anions_along_x_y_and_the_normal_A": {"in_the_crystal": [0.0, 0.0, 0.64], "in_the_film's_middle": [0.0, 0.0, 0.643]}, "about_that_shift": "The film's is the crystal's, plus the mean change in each middle cation's offset from the centre of the 5 anions that are its nearest in the unstrained crystal.", "that_shift_in_the_middle_along_the_crystal's_as_percent_of_it": 100}, "levels_eV": {"the_top's_vacuum_over_the_bottom's": {"r²SCAN+rVV10": 3.12, "r²SCAN": 3.14, "PBEsol": 3.15, "LDA": 3.23, "HSE06": 3.21}, "about_the_edges": "Against the vacuum beside each face. The film's own edges are its last filled and first empty levels, wherever in the film they lie. The crystal's edges are those of the bulk, placed by the mean potential at the middle layers' cations, so they leave out surface states and confinement.", "the_film's_own_edges": {"r²SCAN+rVV10": {"top": {"ionisation_energy": 7.53, "electron_affinity": 5.08}, "bottom": {"ionisation_energy": 4.41, "electron_affinity": 1.96}, "gap": 2.45}, "one-shot HSE06": {"top": {"ionisation_energy": 8.12, "electron_affinity": 4.79}, "bottom": {"ionisation_energy": 5.0, "electron_affinity": 1.67}, "gap": 3.33}, "HSE06": {"top": {"ionisation_energy": 8.11, "electron_affinity": 4.8}, "bottom": {"ionisation_energy": 4.9, "electron_affinity": 1.59}, "gap": 3.31}}, "the_crystal's_edges": {"r²SCAN+rVV10": {"top": {"ionisation_energy": 7.48, "electron_affinity": 5.2}, "bottom": {"ionisation_energy": 4.36, "electron_affinity": 2.08}, "gap": 2.28}, "one-shot HSE06": {"top": {"ionisation_energy": 8.03, "electron_affinity": 4.87}, "bottom": {"ionisation_energy": 4.91, "electron_affinity": 1.75}, "gap": 3.16}, "HSE06": {"top": {"ionisation_energy": 8.03, "electron_affinity": 4.84}, "bottom": {"ionisation_energy": 4.83, "electron_affinity": 1.63}, "gap": 3.19}}}, "r²SCAN+rVV10_structure": {"about": "Coordinations are Hoppe's effective ones, with their weighted bond lengths. An anion's charge is Bader's, with its hydrogens'. A face's anions are those down to 1.2 Å under its outer layer of cations.", "space_group_within_0.05_A": "P3", "its_cut_leaves_two_like_faces": false, "the_crystal": {"coordination": 4.0, "bond_A": 1.949, "bader_charge_e": 1.62, "anions": ["8 N on 4 cations at 1.95 Å, -1.62 e"]}, "layers_of_cations_from_the_top": {"coordination": [4.2, 4.0, 4.0], "bond_A": [1.981, 1.951, 1.937], "bader_charge_e": [1.76, 1.62, 1.63]}, "spacings_between_them_A": [2.591, 2.599], "their_changes_from_the_crystal's_percent": [-0.1, 0.2], "each_face's_anions_and_any_foreign_ones_inside": {"top": ["3 F on 2 cations at 2.09 Å, -0.77 e", "4 N on 4 cations at 1.95 Å, -1.58 e"], "bottom": ["1 N on 3 cations at 1.88 Å, -1.61 e", "3 NH on 3 cations at 1.96 Å, -1.10 e"]}, "cell_A": [[6.369, 0.0, 0.0], [3.185, 5.516, 0.0], [0.0, 0.0, 22.2]], "fractional_positions": {"F": "0.9914 0.5505 0.6836; 0.4339 0.9976 0.6835; 0.5421 0.4424 0.6835", "Ga": "0.6550 0.6638 0.6304; 0.1386 0.6521 0.6205; 0.1839 0.1467 0.6205; 0.6441 0.1919 0.6205; 0.8161 0.8385 0.5076; 0.8307 0.3279 0.5076; 0.3198 0.8241 0.5076; 0.3223 0.3301 0.5023; 0.6556 0.6633 0.3918; 0.6434 0.1716 0.3884; 0.1597 0.6511 0.3884; 0.1639 0.1674 0.3884", "N": "0.8436 0.3280 0.5957; 0.8030 0.8516 0.5957; 0.3195 0.8113 0.5956; 0.3222 0.3302 0.5890; 0.6555 0.6635 0.4784; 0.6595 0.1674 0.4764; 0.1595 0.1558 0.4764; 0.1478 0.6673 0.4764; 0.3231 0.8280 0.3623; 0.8203 0.8313 0.3623; 0.8236 0.3308 0.3623; 0.3224 0.3300 0.3603", "H": "0.3303 0.8233 0.3164; 0.8155 0.8288 0.3164; 0.8210 0.3381 0.3164"}}, "notes_on_the_results": {"doubts": ["The bare film leaves this phase, so the energy of the change from it includes that, and is only rough. "]}, "run_times": ["a search of the faces with the learned potential PET-MAD, 5 runs (6 to 30 atoms): 52 to 335 s each on 16 vCPUs (AMD EPYC, Intel Xeon).", "relaxations with the learned potential PET-MAD, 4 runs (30 atoms): 19 to 47 s each on 8 vCPUs (AMD EPYC, Intel Xeon).", "a film's PBEsol single point in Quantum ESPRESSO (6 atoms): 62 s on 8 vCPUs (AMD EPYC).", "a crystal's PBEsol single point in Quantum ESPRESSO (4 atoms): 38 s on 8 vCPUs (AMD EPYC)."]}